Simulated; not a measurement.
{"formula": "NiMoO4", "space_group": "C2/m", "property": "magnetic ordering temperature, exchange couplings and magnons", "method": {"name": "r²SCAN+U (U = 2.4 eV on Ni and 2.7 eV on Mo) fit to collinear orders' energies, with a classical Monte Carlo", "program": "The DFT code and UppASD 6.0.2", "known_error": "On oxides and fluorides with a U it was mostly too low, and came within a quarter of the measured ordering temperature for 7 of 9 in our first test but only 1 of 11 in a second, where it gave 0.1 to 2 times the measured one, and it was far too high for a ferromagnetic iodide."}, "notes": ["These values belong to the calculated collinear order, which may well not be the real one, and another order would have others.", "The couplings are from the energies of collinear orders, with the relaxed crystal held. 25 runs were made, in cells of up to 48 atoms. The k-meshes have 18 to 36 points.", "The model leaves out anisotropy, which can hold a collinear order against a small gain.", "The Curie–Weiss temperature is much rougher than an ordering temperature, and can have the wrong sign where couplings compete.", "A coupling's neighbours are the number of such pairs that an atom of its first site has, on average.", "With the same couplings, quantum spins S would have mean-field and Curie–Weiss temperatures (S + 1)/S times as large as these classical ones.", "With a U the couplings and magnons may still be too strong. Classical spins order too low, which can hide that in the temperature.", "An element's sites are numbered as they come in the structure.", "The remaining notes are on the crystal's structure and ground state.", "In our tests on oxides of divalent Mn or Ni, the gap in r²SCAN with a U was mostly too narrow, by up to 1.8 eV.", "r²SCAN+U can choose the wrong magnetic order, or give one to a crystal that really has none."], "caution": "Some of these results are doubtful; see the notes after them.", "values": {"curie_temperature_K": null, "mean_field_temperature_K": null, "curie_weiss_temperature_K": 15, "model_keeps_the_order": false, "magnon_bandwidth_meV": null, "mean_spins_with_what_they_induce_μB": {"Ni1": 2.0, "Ni2": 2.0}, "chief_couplings": [{"pair": "Ni1–Ni2", "distance_Å": 2.98, "neighbours": 2, "J_meV": 1.52}, {"pair": "Ni1–Ni2", "distance_Å": 5.45, "neighbours": 2, "J_meV": -0.09}, {"pair": "Ni1–Ni1", "distance_Å": 5.53, "neighbours": 1, "J_meV": 0.39}, {"pair": "Ni2–Ni2", "distance_Å": 6.51, "neighbours": 4, "J_meV": 0.38}]}, "structure": {"cell": {"a": 9.611, "b": 8.793, "c": 7.65, "beta": 114.03}, "sites": [["Ni", "4g", 0, 0.1856, 0], ["Ni", "4i", 0.1852, 0, 0.3426], ["Mo", "4h", 0, 0.2188, 0.5], ["Mo", "4i", 0.2194, 0, 0.8619], ["O", "4i", 0.1503, 0, 0.0603], ["O", "4i", 0.1529, 0, 0.5888], ["O", "8j", 0.0011, 0.1513, 0.7368], ["O", "8j", 0.1559, 0.3381, 0.5793], ["O", "8j", 0.1613, 0.3443, 0.0783]], "relaxed_in": "r²SCAN+U (U = 2.4 eV on Ni and 2.7 eV on Mo)", "starting_structure": "a calculated one from the Materials Project"}, "ground_state": {"method": "r²SCAN+U", "program": "dft", "energy_above_hull_meV_per_atom": 0, "magnetic_order": "ferromagnetic", "kind_of_order_is_decided_in_this_method": false}, "notes_on_the_results": {"notes": ["They are fitted to E = −Σ J e·e over pairs of unit vectors, so a positive J favours parallel spins. There are 16 couplings, out to 7.3 Å, which take in those of longer bonds. Of the couplings, 12 are too small to tell from none, and taken as none. The fit misses the energies by 0.14 meV per spin, where those energies span 4.2 meV per spin. With only 7 of the couplings it misses by 0.23, so the others may be standing in for something else, and the results are rough.", "All of one atom's couplings add up to: Ni1 +3.25, Ni2 +4.37 meV.", "Cooled in UppASD, the model ends in another collinear order, 0.18 meV per spin below this order. That gain is 8.8% of the cooled state's energy. In that state the Ni1–Ni2 pairs at 5.45 Å that are parallel in this order have a mean cosine of −1.00. The gain is under twice what the fit misses its own energies by, so it doesn't show which state is really lower.", "In a classical Monte Carlo (UppASD) the cooled state orders at 8.9 K, against 16 K in mean field. Since that state isn't the collinear order that was calculated, neither of its temperatures is given as a value.", "The remaining notes are on the crystal's structure and ground state.", "The magnetic order is undecided, since the lowest states are too close to rank with confidence.", "The gap depends on the order: in r²SCAN+U and on the same k-points, another state, with opposed spins and no net moment, has a gap that is 0.14 eV wider."]}, "run_times": {"this_property": ["r²SCAN+U single point, 22 runs (spin-polarised): from 22 s (48 atoms, 20 k-points) to 84 s (48 atoms, 18 k-points) on 16 vCPUs, summing to 18 min.", "r²SCAN+U single point, 3 runs (24 atoms, 36 k-points, spin-polarised): 45 to 67 s each on 4 vCPUs (AMD EPYC), summing to 2.6 min.", "UppASD, classical Heisenberg Monte Carlo temperature scan with the model's ground state (4 spins and 13 couplings per cell, supercells of some thousands of spins): 30 s on 16 vCPUs (AMD EPYC).", "Together these used 5.2 vCPU-hours."]}}